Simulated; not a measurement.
{"formula": "BiSbTe3", "space_group": "P2/m", "property": "a dopant's or impurity's charge states, levels and formation energy", "of": {"defect": "Pt on Sb's site"}, "series": ["Guests on Sb's site in BiSbTe3 (P2/m)", "Pt on Sb's site in different crystals"], "results": {"r²SCAN+rVV10": {"method": {"name": "r²SCAN+rVV10 supercell at one k-point, searched from several starting structures in PBEsol, corrected for its size, and set against HSE06's band edges, with the energies of the states that are stable or nearly so from a larger supercell of 100 atoms at four k-points", "program": "VASP 6.6.1 for the supercells and the alignment of the band edges, and our DFT code for the host's permittivities, gap in HSE06 and competing phases, with our own scripts for the search, the relaxations and the size correction", "known_error": "As it's run here, against 33 measured levels of 4d and 5d metals on a site (21 in Si or Ge), this method was 0.18 eV off on average, or 14% of the gap (35% at worst), and mostly too high, where guessing mid-gap is 26% off. Any that it didn't find in the gap (5) count as at its edge. That passed our mark. For impurities of all sorts it missed our pass mark in Ge, since it lacked over a fifth of the levels and it often mistook the change from one guest to another: 29 levels were 24% of the gap off on average, and mostly too high. The tests of the method as it's run here weren't blind: the calculation, and our rules for which values count, were refined after results on those cases had been seen, though nothing was fitted to them. Formation energies were checked only for 8 interstitial 3d metals in Si, and were 0.43 eV (16%) from measured ones on average, and mostly too low.", "formation_energies": "They are VASP's, all raised by 0.02 eV, which is our DFT code's difference from it on single points at a charge of +1, each with its own elements. That is because VASP's PAW files here are lighter."}, "values": {"host_band_gap_in_HSE06_eV": 0.6, "stable_charges": [1, -1], "further_charges_may_be_stable": true, "transition_levels": [{"charges": "+1/-1", "above_valence_band_eV": 0.37, "below_conduction_band_eV": 0.24}], "formation_energy_with_fermi_level_at_valence_band_top_eV": {"+1": 1.02, "0": 1.42, "-1": 1.76}, "formation_energy_with_fermi_level_in_mid_gap_eV": 1.32, "growth_for_these_energies": {"favours_the_defect": "most", "chemical_potentials_from_elements_at_0_K_eV": {"Pt": -1.14, "Sb": -0.23}, "in_equilibrium_with": ["solid Sb₂Te₃ from the Materials Project", "solid PtTe₂ from the Materials Project", "solid PtSb₂ from the Materials Project"]}, "capture_of_a_carrier": {"check_of_the_relaxation_energy": {"method": "r²SCAN+rVV10 in VASP, on its own structures, corrected for each cell's size", "in_the_first_supercell_at_one_k_point_eV": 0.14, "doubt": "With the atoms held in the first supercell, that method's carrier may be mixed with its band, so that value isn't settled."}, "doubt": "In r²SCAN+rVV10 a larger supercell with four k-points makes the relaxation energy 79% higher. Neither cell's value is known to be right. This capture's own is the first cell's, so it and the distance, Huang–Rhys factor, barrier and emission that go with it can't be trusted. The zero-phonon line doesn't depend on it.", "charge_before": -1, "captures": "hole", "zero_phonon_line_eV": 0.34, "relaxation_energy_eV": null, "mean_phonon_energy_meV": null, "huang_rhys_factor": null, "classical_barrier_to_nonradiative_capture_eV": null, "emission_peak_if_radiative_eV": null, "emission_width_at_300_K_eV": null}}, "bader_charges": {"method": "Bader's partition of r²SCAN+rVV10's density in our DFT code, on VASP's structures and spins, in units of e. They are usually much smaller than formal charges.", "by_the_cell's_charge": {"+1": {"guest": -0.28, "atom_that_it_replaces": 0.6, "nearest_neighbours": [{"element": "Te", "count": 6, "mean_charge": -0.27, "in_the_perfect_crystal": -0.48}]}, "−1": {"guest": -0.34, "atom_that_it_replaces": 0.6, "nearest_neighbours": [{"element": "Te", "count": 5, "in_the_perfect_crystal": -0.5}]}}}, "second_code": {"method": "Our DFT code repeated the stable states in r²SCAN+rVV10 as single points on VASP's structures and spins, with its own PAW files and its own energies of the elements. It then searched each for a lower electronic state, with the spin free and the atoms held. The structures, the band edges, any change in a larger supercell and any hydrogen-like estimate are taken from the first calculation, so those aren't checked.", "levels_above_valence_band": {"(+1/−1)": {"VASP_eV": 0.37, "dft_eV": 0.37, "difference_as_percent_of_the_gap": 0.5}}, "formation_energy_from_the_elements_in_mid_gap": {"VASP_eV": 0.38, "dft_eV": 0.4, "difference_as_percent": 5.5}, "search_by_charge": {"+1": "It found no state more than 0.05 eV lower.", "−1": "It found no state more than 0.05 eV lower."}}, "g0w0": {"method": "Our DFT code ran G₀W₀ from r²SCAN, without spin–orbit coupling, on the host's own cell, with a k-mesh of 4×2×2, and on the defect's closed shells, with the supercell's 50 sites and one k-point. A closed shell's quasiparticle gives the level with the atoms held, and our own code corrects that for the cell's size, taking its charge as a point. VASP's energy of the relaxation that follows is added where an electron leaves, and subtracted where one arrives. A level that takes several electrons at once is the mean of its steps. These levels weren't converged in the cell's size or checked against measurements, and a d or f level can depend strongly on the functional from which G₀W₀ starts.", "host's_gap_eV": 0.57, "levels": {"(+1/−1)": {"r²SCAN+rVV10's_level_as_percent_of_HSE06's_gap": 61, "G₀W₀'s_level_above_its_valence_band_eV": 0.31, "as_percent_of_its_gap": 54, "steps": [{"from_charge": 1, "to_charge": 0, "G₀W₀'s_level_with_the_atoms_held_eV": 0.53, "r²SCAN+rVV10's_relaxation_energy_eV": 0.2, "change_in_a_larger_supercell_eV": 0.04}, {"from_charge": -1, "to_charge": 0, "G₀W₀'s_level_with_the_atoms_held_eV": 0.03, "r²SCAN+rVV10's_relaxation_energy_eV": 0.14, "change_in_a_larger_supercell_eV": 0.07, "doubt": "With the atoms held in the first supercell, the carrier may be mixed with its band, so this relaxation energy isn't settled, and the level is less sure."}]}}}}, "HSE06": {"method": {"name": "HSE06 supercell at one k-point, with the atoms relaxed from where r²SCAN+rVV10 left them after a search in PBEsol, and corrected for its size, with r²SCAN+rVV10's changes of energy in a larger supercell of 100 atoms at four k-points", "program": "Our DFT code, after the semilocal runs in VASP 6.6.1, with our own scripts for the search, the relaxations and the size correction", "known_error": "As it's run here, against 33 measured levels of 4d and 5d metals on a site (21 in Si or Ge), this method was 0.12 eV off on average, or 10% of the gap (32% at worst), and mostly too high, where guessing mid-gap is 26% off. Any that it didn't find in the gap (6) count as at its edge. That passed our mark. For impurities of all sorts it missed our pass mark in Ge, since it lacked over a fifth of the levels and it often mistook the change from one guest to another: 30 levels were 24% of the gap off on average, and mostly too high. The tests of the method as it's run here weren't blind: the calculation, and our rules for which values count, were refined after results on those cases had been seen, though nothing was fitted to them."}, "values": {"host_band_gap_eV": 0.63, "stable_charges": [1, -1], "transition_levels": [{"charges": "+1/-1", "above_valence_band_eV": 0.34, "below_conduction_band_eV": 0.29}]}}, "DD-RSH-CAM": {"method": {"name": "DD-RSH-CAM supercell at one k-point, with the atoms relaxed from where r²SCAN+rVV10 left them after a search in PBEsol, and corrected for its size, with r²SCAN+rVV10's changes of energy in a larger supercell of 100 atoms at four k-points", "program": "Our DFT code, after the semilocal runs in VASP 6.6.1, with our own scripts for the search, the relaxations and the size correction", "known_error": "As it's run here, against 31 measured levels of 4d and 5d metals on a site (21 in Si or Ge), this method was 0.17 eV off on average, or 13% of the gap (32% at worst), and mostly too high, where guessing mid-gap is 25% off. Any that it didn't find in the gap (6) count as at its edge. That passed our mark. It gave no value for 2 more. For impurities of all sorts it missed our pass mark in Ge, since it lacked over a fifth of the levels and it often mistook the change from one guest to another: 30 levels were 23% of the gap off on average, and mostly too high. The tests of the method as it's run here weren't blind: the calculation, and our rules for which values count, were refined after results on those cases had been seen, though nothing was fitted to them."}, "values": {"host_band_gap_eV": 0.47, "stable_charges": [1, -1], "further_charges_may_be_stable": true, "transition_levels": [{"charges": "+1/-1", "above_valence_band_eV": 0.18, "below_conduction_band_eV": 0.29}]}}}, "formation_energy_from_the_elements_in_mid_gap": {"about": "The guest comes from its element at 0 K, and any atom that it replaces returns to its own, so no compound limits their chemical potentials. The Fermi level is in the middle of HSE06's gap, and each method has its own lowest charge there. The elements have r²SCAN's structures and magnetic orders in each method, but for weak moments and moves worth under 0.05 eV, and any change that r²SCAN found in a larger supercell is added in each. Unless it's noted otherwise, the r²SCAN and rev-vdW-DF2 values are VASP's, shifted by our DFT code's difference from it on single points in r²SCAN. The HSE06 value comes from the same code and supercells as its levels, with no dispersion forces. The rev-vdW-DF2 value comes from single points in VASP on r²SCAN's structures and spins, at each charge within 0.5 eV of the lowest in r²SCAN. HSE06's and rev-vdW-DF2's formation energies haven't been checked against measurements. HSE06's value rests on elemental Pt, and a hybrid is poorly suited to a metal with partly filled d bands.", "r²SCAN+rVV10": {"program": "VASP, shifted towards our DFT code", "charge": 1, "energy_eV": 0.4}, "HSE06": {"program": "our DFT code", "charge": 1, "energy_eV": 0.03, "by_charge_with_fermi_level_at_valence_band_top_eV": {"+1": -0.29, "−1": 0.4}}, "rev-vdW-DF2": {"program": "VASP, shifted towards our DFT code", "charge": 1, "energy_eV": 0.46}, "agreement": {"on_the_sign": "too near zero to tell", "spread_eV": 0.43, "spread_as_percent_of_the_mean_size": 145}}, "explaining_quantities": {"about": "These are for the first supercell, and the charges that came out stable, except those whose energy is only an estimate. Each functional relaxes from the last one's structure, and stops once it's predicted to gain under 8 meV more (16 in r²SCAN, after its first step), so distances may be a few hundredths of an Å off its own minimum, or still the last one's. One k-point can split bonds that should be equal, by as much as 6% for a soft centre in a narrow gap, and so a splitting of that size doesn't show a real distortion. A guest's move off its site may be false too. Orbitals are Kohn–Sham ones at the supercell's one k-point, which misses the band edges, and count from that functional's own valence-band top with no correction for the cell's charge, so they aren't transition levels. The nearest atoms needn't all be bonded.", "host_band_edges_on_r²SCAN+rVV10's_structure_with_the_mean_potentials_aligned": {"r²SCAN+rVV10": {"valence_band_top_eV": 0.0, "conduction_band_bottom_eV": 0.44}, "HSE06": {"valence_band_top_eV": -0.16, "conduction_band_bottom_eV": 0.44}}, "host_static_permittivity_in_r²SCAN_principal_values": [27.1, 157.0, 159.9], "r²SCAN+rVV10": {"moments_and_shares": "within VASP's atomic spheres", "nearest_atoms_of_the_replaced_atom_Å": {"Te": [2.98, 3.01, 3.02, 3.19, 3.2, 3.22]}, "by_charge": {"+1": {"nearest_atoms_Å": {"Te": [2.74, 2.75, 2.75, 2.76, 2.76, 2.77]}, "guest_off_its_site_Å": 0.27, "largest_move_of_a_host_atom_Å": 0.45, "the_cell's_moment_μB": 0, "highest_filled_orbital": {"eV": -0.24, "percent_on_the_guest": 3}, "lowest_empty_orbital": {"eV": 0.36, "percent_on_the_guest": 28}}, "-1": {"nearest_atoms_Å": {"Te": [2.67, 2.68, 2.69, 2.69, 3.13, 3.4]}, "guest_off_its_site_Å": 0.28, "largest_move_of_a_host_atom_Å": 0.48, "the_cell's_moment_μB": 0, "highest_filled_orbital": {"eV": -0.01, "percent_on_the_guest": 25}, "lowest_empty_orbital": {"eV": 0.71, "percent_on_the_guest": 4}}}}, "HSE06": {"moments_and_shares": "Hirshfeld's and Voronoi's, in our DFT code", "nearest_atoms_of_the_replaced_atom_Å": {"Te": [2.96, 2.99, 3.0, 3.18, 3.2, 3.21]}, "by_charge": {"+1": {"nearest_atoms_Å": {"Te": [2.71, 2.71, 2.72, 2.72, 2.72, 2.73]}, "guest_off_its_site_Å": 0.28, "largest_move_of_a_host_atom_Å": 0.46, "the_cell's_moment_μB": 0, "highest_filled_orbital": {"percent_on_the_guest": 1}, "lowest_empty_orbital": {"eV": 0.74, "percent_on_the_guest": 14}}, "-1": {"nearest_atoms_Å": {"Te": [2.65, 2.65, 2.66, 2.66, 3.18, 3.49]}, "guest_off_its_site_Å": 0.28, "largest_move_of_a_host_atom_Å": 0.49, "the_cell's_moment_μB": 0, "highest_filled_orbital": {"eV": -0.07, "percent_on_the_guest": 8}, "lowest_empty_orbital": {"eV": 0.99, "percent_on_the_guest": 1}}}}, "DD-RSH-CAM": {"moments_and_shares": "Hirshfeld's and Voronoi's, in our DFT code", "nearest_atoms_of_the_replaced_atom_Å": {"Te": [2.97, 3.0, 3.01, 3.19, 3.2, 3.22]}, "by_charge": {"+1": {"nearest_atoms_Å": {"Te": [2.72, 2.72, 2.73, 2.74, 2.74, 2.75]}, "guest_off_its_site_Å": 0.28, "largest_move_of_a_host_atom_Å": 0.47, "the_cell's_moment_μB": 0, "highest_filled_orbital": {"percent_on_the_guest": 1}, "lowest_empty_orbital": {"eV": 0.51, "percent_on_the_guest": 14}}, "-1": {"nearest_atoms_Å": {"Te": [2.65, 2.66, 2.66, 2.67, 3.18, 3.48]}, "guest_off_its_site_Å": 0.28, "largest_move_of_a_host_atom_Å": 0.5, "the_cell's_moment_μB": 0, "highest_filled_orbital": {"eV": -0.11, "percent_on_the_guest": 6}, "lowest_empty_orbital": {"eV": 0.81, "percent_on_the_guest": 1}}}}}, "structure": {"host": {"relaxed_in": "r²SCAN+rVV10", "relaxed_by": "our DFT code", "cell": {"a": 7.526, "b": 4.339, "c": 10.692, "beta": 103.61}, "sites": [["Bi", "2m", 0.3967, 0, 0.1951], ["Sb", "2n", 0.1013, 0.5, 0.8084], ["Te", "1a", 0, 0, 0], ["Te", "1e", 0.5, 0.5, 0], ["Te", "2m", 0.2064, 0, 0.646], ["Te", "2n", 0.2771, 0.5, 0.3604]], "starting_structure": "an ordered model of a disordered alloy, made by putting other elements into a structure from the Materials Project or the Crystallography Open Database and relaxing it with the learned potential PET-OMat"}, "defect_in_r²SCAN+rVV10": {"supercell_vectors_Å": [[-7.526, 8.678, 0.004], [5.016, 4.339, 10.388], [2.51, 8.678, -10.393]], "the_16_nearest_atoms_from_the_guest_by_charge_Å": {"+1": [["Te", 1.03, 1.89, -1.7], ["Te", -2.13, 0.02, -1.74], ["Te", 1.03, -1.9, -1.71], ["Te", -1.13, 1.97, 1.58], ["Te", -1.12, -1.97, 1.58], ["Te", 2.28, -0.01, 1.58], ["Sb", 0.0, 4.3, -0.27], ["Sb", 0.0, -4.31, -0.24], ["Bi", -3.74, 2.19, -0.27], ["Bi", -3.75, -2.19, -0.31], ["Bi", 3.81, 2.14, -0.32], ["Bi", 3.79, -2.18, -0.31], ["Sb", -2.47, 0.0, 3.73], ["Bi", 1.27, 2.18, 3.75], ["Bi", 1.25, -2.17, 3.8], ["Te", -5.01, -0.02, 1.72]], "-1": [["Te", 0.97, 1.85, -1.66], ["Te", 0.98, -1.85, -1.67], ["Te", -1.12, 1.93, 1.5], ["Te", -1.13, -1.91, 1.51], ["Te", 2.55, 0.01, 1.81], ["Te", -2.62, -0.02, -2.18], ["Sb", -0.07, 4.25, -0.25], ["Sb", 0.01, -4.27, -0.21], ["Bi", 3.72, 2.15, -0.28], ["Bi", -3.76, 2.07, -0.4], ["Bi", 3.74, -2.19, -0.29], ["Bi", -3.76, -2.14, -0.43], ["Sb", -2.49, 0.0, 3.7], ["Bi", 1.23, -2.21, 3.74], ["Bi", 1.25, 2.2, 3.77], ["Te", -5.02, -0.01, 1.7]]}}}, "notes": {"on all the methods": ["Charges from +3 to −1 were calculated, in a supercell of 50 atoms whose images lie 11.5 Å apart. There, at one mean-value k-point, away from Γ, VASP relaxed 57 defect structures with PBEsol, and then, with r²SCAN+rVV10, the best at each charge that the defect held. A relaxation stops, often at its first step in the second functional, once it is predicted to gain under 4 meV more in the first or 8 meV in the second (16 after its first step), and that gain is counted. One that runs out of steps may have up to 50 meV left. The size correction (after Kumagai and Oba) uses a static permittivity of 27 to 160 by axis. Across a direct gap of only 0.47 eV that permittivity may be too large, and so the correction too small. It may also be unconverged. Of the structures in PBEsol, 20 began from random distortions, at charges of +1, 0 and −1. Where PBEsol left other forms near the best there, the lowest few were relaxed in r²SCAN+rVV10 too. Last, four in PBEsol began from the best structure of a nearby charge. That stage found no clearly lower state that is counted. Since the first supercell's size can decide between close structures, one more of them, at a charge of −1, was relaxed in r²SCAN+rVV10 in a larger one too. No clearly lower state came of that.", "Only the nearest neighbours are listed, so longer bonds may be left out.", "Every value leaves out spin–orbit coupling, which in r²SCAN+rVV10 narrows the host's gap by 0.35 eV (78%). It is strong in the 5d shell of Pt, so any level or spin that involves that shell is less sure.", "The host was relaxed with its symmetry kept. On a coarser k-mesh that both codes took, VASP's gap with the supercell's PAW files differs from our DFT code's in HSE06 by −0.069 eV (−11.4%), and in DD-RSH-CAM by −0.055 eV (−11.9%). The conduction-band bottom is set by our DFT code's gap, so depths below it from VASP's cells would change by as much against VASP's own.", "DD-RSH-CAM's share of exact exchange comes from the electronic permittivity in r²SCAN, and wasn't made self-consistent. Fitted to the screening in the random-phase approximation on r²SCAN's bands, its inverse range is 1.17 Å⁻¹.", "Spin–orbit coupling closes the host's gap in r²SCAN, or nearly does, and may invert its bands, so that gap's change may understate how far the edges move.", "The search can still miss a lower structure. In 91 settled defects of a random sample, twelve further random starting structures at each charge that they held lowered the least energy at some Fermi level by over 0.1 eV in 11, in r²SCAN's first supercell. The median of those falls was 0.4 eV (17% of the gap), and the largest 1.9 eV. Counting unstable charges too, 27 of 424 states fell by over 0.1 eV. This record's values include no such further random structures.", "To scale any error here, 0.1 eV is 17% of this crystal's gap in HSE06. The tests and other runs of ours that the methods' notes cite mostly used earlier builds of the programs."], "on r²SCAN+rVV10": ["Aligned by the mean electrostatic potential, HSE06's valence-band top lies 0.16 eV below r²SCAN+rVV10's, and its conduction-band bottom 0.01 eV above r²SCAN+rVV10's, whose gap is 0.44 eV with the supercell's settings. Unless it is said below, a deep level stays put while those edges move, so its depth changes by that edge's shift.", "With r²SCAN+rVV10, VASP also relaxed the states that are stable or nearly so in a larger supercell, of 100 atoms whose images lie 15.1 Å apart, and corrected them likewise. That changed their energies by +0.09 eV at +1, +0.13 eV at 0 and +0.19 eV at −1. In that cell they and the perfect crystal were last relaxed with four k-points in place of one, which by itself changed their energies by up to 0.01 eV. The results include those changes, while the structures and the relaxation that follows a capture are the first cell's. Any other charge takes the change of the nearest one that was repeated. Counting from the valence-band top, the first cell alone gave (+1/−1) at 0.31 eV.", "The level (+1/−1) takes more than one electron at once, but there the charge 0 lies 0.03 eV higher, so near that a negative U isn't shown.", "At a charge of +1, it has 6 Te at 2.74 to 2.77 Å, where Sb had 6 Te at 2.99 to 3.21 Å, and lies 0.3 Å off the site. At a charge of −1, it has 5 Te at 2.67 to 3.13 Å, where Sb had 6 Te at 2.99 to 3.21 Å (of which 1 Te is now 3.40 Å away), and lies 0.3 Å off the site.", "These energies put the crystal 2 meV per atom above its competing phases of other formulas, which is within the functional's error, so it is taken as level with them, which narrows the chemical potentials' range or fixes them.", "At a charge of −1 the defect can capture a hole from the valence-band top, which frees 0.34 eV. The atoms then move, by 7.0 amu^½ Å in mass-weighted distance. Any error in HSE06's gap passes into these energies. This capture is at the level (0/−1), 0.34 eV above the valence-band top and 0.27 eV below the conduction-band bottom. That isn't among the levels above, since the state at a charge of 0 misses being stable by 0.03 eV where it comes nearest. In that state, with one unpaired electron and 57% of the atoms' spin on one Pt and one Te, it has 6 Te at 2.72 to 2.98 Å, where Sb had 6 Te at 2.99 to 3.21 Å. With the atoms held, the captured hole's level lies near its band as the supercell's own run has that, which needn't be at the edge from which these energies count. So it may be mixed with that band's states, which would weaken the forces, and the relaxation energy, the phonons' energy, the Huang–Rhys factor, the barrier and any emission aren't settled. This isn't the light of a transition within Pt's own d or f shells, which wasn't calculated. In our tests of an earlier version of this method in GaN, emission peaks were 0.15 to 0.9 eV too low, or 4 to 26% of its gap. In r²SCAN+rVV10 a larger supercell with four k-points makes the relaxation energy 79% higher. Neither cell's value is known to be right. This capture's own is the first cell's, so it and the distance, Huang–Rhys factor, barrier and emission that go with it can't be trusted. The zero-phonon line doesn't depend on it.", "Where Pt has a partly filled d or f shell, its levels are less sure, since r²SCAN misplaces such a shell.", "The chemical potentials rest on energies at 0 K in r²SCAN+rVV10, by our DFT code, of the elements, the host and any competing phases, each relaxed within its symmetry and searched for lower magnetic states in small cells. Those phases were picked from lists of known and predicted crystals by earlier calculations and learned potentials' estimates, so one may have been missed. Unmeasured cells that seem to be only the host with a little of the guest weren't counted."], "on HSE06": ["Our DFT code then relaxed the perfect cell and three of the defect's structures in HSE06, on the same lattice but without dispersion forces. The perfect cell's atoms moved by up to 0.05 Å, which gained 0.05 eV, and the defect's structures were given the same moves beforehand. The valence-band top and the gap of 0.63 eV are HSE06's by our DFT code for the crystal's own cell, whose atoms were relaxed likewise, but on a k-mesh and with its symmetry kept. That widened the gap by 0.03 eV.", "At each structure's end our DFT code searched for a lower electronic state, with the net spin free. The atoms were held in that search, so it can miss a state that is lower only once they have moved. For the states that count it found none more than 0.03 eV lower.", "With r²SCAN+rVV10, VASP also relaxed the states that are stable or nearly so in a larger supercell, of 100 atoms whose images lie 15.1 Å apart, and corrected them likewise. That changed their energies by +0.09 eV at +1, +0.13 eV at 0 and +0.19 eV at −1. In that cell they and the perfect crystal were last relaxed with four k-points in place of one, which by itself changed their energies by up to 0.01 eV. HSE06 wasn't run in that cell, and its energies at those charges are given the same changes. Any other charge takes the change of the nearest one that was repeated.", "As the Fermi level rises through the gap, the defect's charge goes from +1 to −1. (+1/−1) lies 0.34 eV above the valence-band top and 0.29 eV below the conduction-band bottom. It takes more than one electron at once (negative U), and there the charge 0 lies 0.10 eV higher.", "Counting from the valence-band top, the study from r²SCAN+rVV10's energies, in HSE06's gap of 0.60 eV on r²SCAN's structure, has (+1/−1) at 0.37 eV.", "At a charge of +1, it has 6 Te at 2.72 Å, where Sb had 6 Te at 2.96 to 3.20 Å, and lies 0.3 Å off the site. At a charge of −1, it has 5 Te at 2.65 to 3.18 Å, where Sb had 6 Te at 2.96 to 3.20 Å (of which 1 Te is now 3.49 Å away), and lies 0.3 Å off the site.", "The defect's own relaxation in HSE06 gained 0.04 eV at +1, 0.04 eV at 0 and 0.06 eV at −1.", "The following capture's numbers are only for information, and aren't settled, since one of its two states isn't counted as stable. At a charge of 0 the defect can capture an electron from the conduction-band bottom, which frees 0.39 eV. The atoms then move, by 8.0 amu^½ Å in mass-weighted distance, and give 0.39 eV to phonons, so the emission peaks at 0.01 eV. Of that relaxation, 0.04 eV is the correction for the cell's size, mostly for the ions' polarisation beyond it. The motion and its forces are only those within the cell. By the forces that set off that motion, the phonons' mean energy is 8 meV, and so the Huang–Rhys factor is 50. That makes the band 0.13 eV wide at half its height in the cold, and 0.33 eV at 300 K. The two states' parabolas cross 0.00 eV up, which is the classical barrier to capture without light. Any error in HSE06's gap passes into these energies. This capture is at the level (0/−1), 0.24 eV above the valence-band top and 0.39 eV below the conduction-band bottom. That isn't among the levels above, since the state at a charge of 0 misses being stable by 0.10 eV where it comes nearest. In that state, with one unpaired electron and 51% of the atoms' spin on one Pt and one Te, it has 6 Te at 2.69 to 3.00 Å, where Sb had 6 Te at 2.96 to 3.20 Å.", "Where Pt has a partly filled d or f shell, its levels are less sure, since its starting structures and spins come from semilocal functionals, and a hybrid too can misplace such a shell."], "on DD-RSH-CAM": ["Our DFT code then relaxed the perfect cell and three of the defect's structures in DD-RSH-CAM, on the same lattice but without dispersion forces. The perfect cell's atoms moved by up to 0.02 Å, which gained 0.00 eV, and the defect's structures were given the same moves beforehand. The valence-band top and the gap of 0.47 eV are DD-RSH-CAM's by our DFT code for the crystal's own cell, whose atoms were relaxed likewise, but on a k-mesh and with its symmetry kept. That widened the gap by 0.01 eV. DD-RSH-CAM's share of exact exchange falls from 100% at short range to 3% at long range, which is the inverse of the crystal's electronic permittivity, and is half way between at 0.4 Å.", "At each structure's end our DFT code searched for a lower electronic state, with the net spin free. The atoms were held in that search, so it can miss a state that is lower only once they have moved. For the states that count it found none more than 0.03 eV lower.", "With r²SCAN+rVV10, VASP also relaxed the states that are stable or nearly so in a larger supercell, of 100 atoms whose images lie 15.1 Å apart, and corrected them likewise. That changed their energies by +0.09 eV at +1, +0.13 eV at 0 and +0.19 eV at −1. In that cell they and the perfect crystal were last relaxed with four k-points in place of one, which by itself changed their energies by up to 0.01 eV. DD-RSH-CAM wasn't run in that cell, and its energies at those charges are given the same changes. Any other charge takes the change of the nearest one that was repeated.", "As the Fermi level rises through the gap, the defect's charge goes from +1 to −1. (+1/−1) lies 0.18 eV above the valence-band top and 0.29 eV below the conduction-band bottom. It takes more than one electron at once, but there the charge 0 lies 0.07 eV higher, so near that a negative U isn't shown.", "Counting from the valence-band top, the study from r²SCAN+rVV10's energies, in HSE06's gap of 0.6 eV, has (+1/−1) at 0.37 eV. That puts (+1/−1) 0.24 eV below HSE06's conduction-band bottom.", "At a charge of +1, it has 6 Te at 2.72 to 2.75 Å, where Sb had 6 Te at 2.98 to 3.21 Å, and lies 0.3 Å off the site. At a charge of −1, it has 5 Te at 2.65 to 3.18 Å, where Sb had 6 Te at 2.98 to 3.21 Å (of which 1 Te is now 3.48 Å away), and lies 0.3 Å off the site.", "The defect's own relaxation in DD-RSH-CAM gained 0.02 eV at +1, 0.03 eV at 0 and 0.03 eV at −1.", "The following capture's numbers are only for information, and aren't settled, since one of its two states isn't counted as stable. At a charge of 0 the defect can capture a hole from the valence-band top, which frees 0.25 eV. The atoms then move, by 4.7 amu^½ Å in mass-weighted distance, and give 0.22 eV to phonons, so the emission peaks at 0.03 eV. Of that relaxation, 0.02 eV is the correction for the cell's size, mostly for the ions' polarisation beyond it. The motion and its forces are only those within the cell. By the forces that set off that motion, the phonons' mean energy is 7 meV, and so the Huang–Rhys factor is 30. That makes the band 0.10 eV wide at half its height in the cold, and 0.25 eV at 300 K. The two states' parabolas cross 0.00 eV up, which is the classical barrier to capture without light. Any error in DD-RSH-CAM's gap passes into these energies. This capture is at the level (+1/0), 0.25 eV above the valence-band top and 0.22 eV below the conduction-band bottom. That isn't among the levels above, since the state at a charge of 0 misses being stable by 0.07 eV where it comes nearest. In that state, with one unpaired electron and 51% of the atoms' spin on one Pt and one Te, it has 6 Te at 2.69 to 3.02 Å, where Sb had 6 Te at 2.98 to 3.21 Å.", "Where Pt has a partly filled d or f shell, its levels are less sure, since its starting structures and spins come from semilocal functionals, and a hybrid too can misplace such a shell."]}, "run_times": ["HSE06 single point, with a search for lower states, in our DFT code, 2 runs (50 atoms): 119 to 821 s each on 8 vCPUs (AMD EPYC, Intel Xeon).", "HSE06 relaxation, with a search for lower states, in our DFT code, 4 runs (50 atoms): 300 to 2,092 s each on 8 vCPUs (AMD EPYC, Intel Xeon).", "HSE06 band edges of the host in our DFT code, 2 runs (10 atoms): 20 to 21 s each on 16 vCPUs (Intel Xeon).", "HSE06 relaxation of the host's own cell in our DFT code (10 atoms): 47 s on 8 vCPUs (AMD EPYC).", "DD-RSH-CAM single point, with a search for lower states, in our DFT code, 2 runs (50 atoms): 143 to 683 s each on 8 vCPUs (AMD EPYC, Intel Xeon).", "DD-RSH-CAM relaxation, with a search for lower states, in our DFT code, 4 runs (50 atoms): 523 to 1,007 s each on 8 vCPUs (AMD EPYC, Intel Xeon).", "DD-RSH-CAM band edges of the host in our DFT code, 2 runs (10 atoms): 20 to 38 s each on 16 vCPUs (AMD EPYC, Intel Xeon).", "DD-RSH-CAM relaxation of the host's own cell in our DFT code (10 atoms): 58 s on 8 vCPUs (AMD EPYC).", "HSE06 single point of a reference in our DFT code, 2 runs (1 to 2 atoms): 9 to 79 s each on 8 vCPUs (AMD EPYC, Intel Xeon).", "r²SCAN+rVV10 single point, with a search for lower states, in our DFT code, 3 runs (50 atoms): 137 to 272 s each on 8 vCPUs (AMD EPYC, Intel Xeon).", "r²SCAN+rVV10 single point of a reference in our DFT code, 2 runs (1 to 2 atoms): 4 to 14 s each on 8 vCPUs (AMD EPYC, Intel Xeon).", "G₀W₀ of the host in our DFT code (10 atoms): 52 s on 16 vCPUs (Intel Xeon).", "G₀W₀ of a doped supercell in our DFT code, 2 runs (50 atoms): 168 s each on 16 vCPUs (AMD EPYC)."]}